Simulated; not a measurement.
{"formula": "ScCu4Zn2Al", "space_group": "R-3m", "property": "orbital make-up of the electronic states", "method": {"name": "r²SCAN, with Löwdin's projections of the states", "program": "our DFT code", "known_error": "In our tests on 61 crystals, our DFT code and VASP agreed within 0.05 eV on a centre and 1 point on a share nine times in ten, but another choice of orbitals often changes a share by 10 to 60% of itself, and typically moves a centre by 0.1 eV, or by 0.3 for an early metal's d and 0.7 for a metal's p."}, "notes": ["Our DFT code projects the states on free atoms' orbitals, made orthogonal by Löwdin's method, and our own script averages over energy, so counts and shares are approximate.", "A shell's centre is the mean energy of the middle 80% of its filled states, over all its element's atoms, and its marks are the means around their 10% and 90% points. Its count includes its share of the bonds, so a formally empty shell has one too.", "In our tests against measurement (in arXiv:1505.05245 and arXiv:2007.11150), r²SCAN put the d states of Zn and Cd 1.6 to 3.2 eV too high.", "Energies are from the Fermi level, and states are counted down to −12 eV, or −17 for Sc 3d, Zn 3d and Al 3p. A shell may have gaps between its marks, so its centre is a mean and needn't be a level. Weight in a distant band can pull a mark far out, and the centre too.", "Densities of states are of both spins, and are converged to about 5%, except beside narrow peaks and in dips. Those at the Fermi level are averaged over about 0.1 eV, so beside a steep edge they take in its tail.", "The d shell of Sc is wide enough to take in part of the neighbours' states, so its weight in the filled states and at the Fermi level can be too high."], "caution": "Some of these results are doubtful; see the notes after them.", "structure": {"cell": {"a": 4.217, "c": 21.248}, "sites": [["Sc", "3a", 0, 0, 0], ["Cu", "6c", 0, 0, 0.1289], ["Cu", "6c", 0, 0, 0.3848], ["Zn", "6c", 0, 0, 0.2514], ["Al", "3b", 0, 0, 0.5]], "relaxed_in": "r²SCAN", "starting_structure": "a calculated one from the Alexandria database"}, "values": {"filled_shells": {"Sc 3d": {"electrons_per_atom": 2.2, "centre_eV": -2.3, "lower_mark_eV": -5.6, "upper_mark_eV": -0.2}, "Cu 3d": {"electrons_per_atom": 9.7, "centre_eV": -3.65, "lower_mark_eV": -4.6, "upper_mark_eV": -2.9}, "Zn 3d": {"electrons_per_atom": 10.0, "centre_eV": -7.63, "lower_mark_eV": -7.8, "upper_mark_eV": -7.2}, "Al 3p": {"electrons_per_atom": 3.0, "centre_eV": -4.17, "lower_mark_eV": -7.8, "upper_mark_eV": -1.1}}, "states_at_the_fermi_level_per_eV_per_atom": 0.38, "mean_states_per_eV_per_atom_in_ranges_from_the_fermi_level": {"−1.5 to 0 eV": 0.33, "−0.3 to 0 eV": 0.38, "0 to 0.3 eV": 0.42, "0 to 1.5 eV": 0.32}, "shares_at_the_fermi_level_percent": {"Sc 3d": 37, "Cu 3d": 11, "Al 3p": 7, "Zn 3d": 1, "the rest": 44}, "states_at_the_fermi_level_per_eV_per_atom_of_its_element": {"Sc 3d": 1.13, "Cu 3d": 0.081, "Zn 3d": 0.012, "Al 3p": 0.22}}, "ground_state": {"method": "r²SCAN", "program": "our DFT code", "energy_above_hull_meV_per_atom": 99, "magnetic_order": "none"}, "notes_on_the_results": {"notes": ["Within 1.5 eV of the Fermi level the density of states, per eV and atom and averaged over about 0.1 eV, is highest (0.44) at the upper end of that range. Within 1.5 eV of the Fermi level it is lowest (0.19) at +1.25 eV.", "The rest of the states lies in shells that aren't named, such as most elements' outer s, or in no orbital, as between the atoms. At the Fermi level it is so large that the named shells are a poor description. Most metals' empty p shells aren't projected on, so their neighbours' counts and shares take in part of that weight."]}, "run_times": {"this_property": ["Our DFT code, r²SCAN single point with density of states (8 atoms, 10×10×10 k-mesh, 18×18×18 k-mesh for the density of states): 18 s on 16 vCPUs (AMD EPYC)."]}}